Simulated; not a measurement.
{"formula": "Zr2CoH5", "space_group": "P4/ncc", "property": "relaxed structure and formation energy", "method": {"name": "r²SCAN", "program": "dft", "known_error": "On magnetic metals in our tests, it missed measured formation enthalpies by 0.08 eV per atom and volumes by 2% on average. Its competing phases and elements may have used one too. Put on one zero, their energies agreed within 0.13 meV per atom in nine of ten, but about one magnetic run in fifty ended in another state."}, "notes": ["A learned potential took the relaxation's first steps, and DFT finished it. No distortion of lower symmetry was looked for, except any that an order of spins or orbitals brings, so the crystal may be unstable against one.", "The hull is built from a list of measured and predicted phases of these elements, in the same method. Most of those were relaxed by a learned potential and then loosely by DFT, which in a few left the potential's cell as it was.", "In our tests the cohesive energies of 22 transition metals missed by 0.4 eV per atom on average, and a compound carries its elements' errors in proportion.", "The states at the Fermi level are averaged over about 0.1 eV.", "The formation energy leaves out zero-point energy, which matters with so much hydrogen.", "A label such as H1 counts that element's sites, in the structure's order.", "Our list of phases has no other structure of this formula, so none was compared.", "r²SCAN can give a metal moments that are too large, or that the real one lacks, and can choose the wrong order."], "values": {"formation_energy_eV_per_atom": -0.47, "energy_above_hull_meV_per_atom": 43, "cohesive_energy_eV_per_atom": 3.94, "band_gap_eV": 0.0, "states_at_fermi_level_per_eV_per_atom": 0.21, "unenhanced_sommerfeld_coefficient_mJ_per_K2_per_mol_of_atoms": 0.48, "density_g_per_cm3": 6.1, "volume_Å3_per_atom": 8.38, "magnetic_order": "ferromagnetic", "kind_of_order_is_decided_in_this_method": true, "net_moment_μB_per_formula_unit": 1.26, "dimensions_of_bonding": 3, "is_polar": false, "nearest_neighbours_Å": {"Co–H": 1.62, "Zr–H": 2.05, "H–H": 2.08}, "neighbours": {"Zr": "8 H at 2.05 to 2.16 Å, 4 Co (2 at 2.90 and 2 at 2.98 Å) and 11 Zr at 3.13 to 3.64 Å", "Co": "4 H at 1.62 Å, 2 Co at 2.85 Å and 8 Zr (4 at 2.90 and 4 at 2.98 Å)", "H1": "4 H at 2.08 Å and 4 Zr at 2.12 Å", "H2": "1 Co at 1.62 Å and 3 Zr (1 at 2.05, 1 at 2.08 and 1 at 2.16 Å)"}, "lowest_mixture_of_other_formulas": [{"formula": "ZrCoH3", "space_group": "Cmcm", "share_of_atoms": 0.625, "formation_energy_eV_per_atom": -0.442, "structure_is_from": "the Materials Project"}, {"formula": "ZrH2", "space_group": "I4/mmm", "share_of_atoms": 0.375, "formation_energy_eV_per_atom": -0.633, "structure_is_from": "the Materials Project"}], "energy_above_that_mixture_meV_per_atom": 43}, "measured": ["Measured at an unlisted temperature: a = 6.909 Å and c = 5.630 Å (Riabov et al., Journal of Alloys and Compounds 296, 312, 2000; COD 1521836). That crystal had deuterium in place of hydrogen. The relaxed volume is 0.2% smaller. In the measured cell, the relaxed fractional coordinates put every atom within 0.07 Å of its measured place.", "Measured: volume 8.40 Å³/atom (diffraction)."], "structure": {"origin_choice": 2, "cell": {"a": 6.859, "c": 5.701}, "sites": [["Zr", "8f", 0.0885, 0.9115, 0.25], ["Co", "4c", 0.25, 0.25, 0.014], ["H", "4b", 0.75, 0.25, 0], ["H", "16g", 0.0347, 0.1641, 0.0699]], "relaxed_in": "r²SCAN", "before_relaxation": {"source": "a measured one, of the deuterated compound, from the Crystallography Open Database", "space_group": "P4/ncc", "origin_choice": 2, "cell": {"a": 6.909, "c": 5.63}, "sites": [["Zr", "8f", 0.0876, 0.9124, 0.25], ["Co", "4c", 0.25, 0.25, 0.002], ["H", "4b", 0.75, 0.25, 0], ["H", "16g", 0.0329, 0.1645, 0.0761]]}}, "notes_on_the_results": {"notes": ["Through its 8 H, Zr shares edges with 7 Zr and 2 Co, and corners with 4 Zr and 2 Co. Through its 4 H, Co shares edges with 4 Zr, and corners with 4 Zr.", "The formation energy is relative to ω-Zr (lower in r²SCAN than its usual form), ferromagnetic fcc Co (lower in r²SCAN than its usual form) and H₂ molecules.", "The relaxed crystal is itself among the listed phases, one from the Materials Project, and the Materials Project or the COD lists a sample in its space group."]}, "run_times": {"relaxation_and_ground_state": ["The learned potential PET-OMat, first guess at the structure, which DFT may not use (32 atoms): 10 s on 4 vCPUs (AMD EPYC).", "r²SCAN single point, 2 runs (32 atoms): 23 s (36 k-points, spin-polarised) and 24 s (160 k-points, light settings) on 4 vCPUs (AMD EPYC).", "r²SCAN single point, 18 runs (spin-polarised): from 8 s (32 atoms, 160 k-points, light settings) to 1.9 min (128 atoms, 40 k-points, light settings) on 16 vCPUs (AMD EPYC), summing to 11 min.", "r²SCAN relaxation (32 atoms, 144 k-points, spin-polarised, 7 steps): 24 s on 16 vCPUs (AMD EPYC).", "r²SCAN single point with band energies (32 atoms, 300 k-points, bands at 90 k-points, spin-polarised): 90 s on 16 vCPUs (Intel Xeon).", "Together these used 3.5 vCPU-hours."]}}